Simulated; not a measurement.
{"formula": "CaCuTeO5", "space_group": "C2/c", "property": "effective masses", "method": {"name": "r²SCAN without spin–orbit coupling or phonons, as the bare bands' conductivity masses, averaged over each edge's carriers at 300 K", "program": "The DFT code and BoltzTraP2 26.3.1"}, "notes": ["A carrier's mass is the harmonic mean over directions.", "The distance to the next band is the least at one k-point, among the states within 0.1 eV of the edge.", "The moments are held in their order, which a real crystal may have lost at 300 K. Another order, even of nearly the same energy, can halve or double a heavy mass.", "Values are capped at 50 mₑ. A heavier mass is only rough, and the interpolation's noise can make it far too light.", "The remaining notes are on the crystal's structure and ground state.", "r²SCAN can choose the wrong magnetic order, or give one to a crystal that really has none."], "caution": "Some of these results are doubtful; see the notes after them.", "structure": {"cell": {"a": 6.22, "b": 9.335, "c": 7.374, "beta": 111.04}, "sites": [["Ca", "4e", 0, 0.3274, 0.25], ["Cu", "4e", 0, 0.676, 0.25], ["Te", "4a", 0, 0, 0], ["O", "4e", 0, 0.0722, 0.25], ["O", "8f", 0.0741, 0.1954, 0.5791], ["O", "8f", 0.1783, 0.4674, 0.9303]], "relaxed_in": "r²SCAN", "starting_structure": "a calculated one from the Alexandria database"}, "values": {"electron_mass_mₑ": 5.8, "electron_masses_by_direction_mₑ": {"at 16° from a": 3.7, "at 16° from the normal to the ab plane": 7.7, "along b": 8.2}, "electron_density_of_states_mass_mₑ": 7.5, "effective_density_of_conduction_states_at_300_K_per_cm3": 5.2e+20, "distance_to_the_next_conduction_band_of_its_spin_eV": 0.0, "hole_mass_mₑ": 11, "hole_masses_by_direction_mₑ": {"at 5° from [101]": 3.9, "at 15° from [10−1]": "over 50", "along b": "over 50"}, "hole_density_of_states_mass_mₑ": 14, "effective_density_of_valence_states_at_300_K_per_cm3": 1.3e+21, "distance_to_the_next_valence_band_of_its_spin_eV": 0.0}, "ground_state": {"method": "r²SCAN", "program": "dft", "energy_above_hull_meV_per_atom": 54, "magnetic_order": "antiferromagnetic"}, "notes_on_the_results": {"notes": ["Holes: 3.88 mₑ at 5° from [101], 53 at 15° from [10−1] and 130 along b, with a harmonic mean of 10.5. Their density-of-states mass, with all bands and valleys, is 14.3 mₑ. At the edge's own wavevector, the next band of its spin lies 0.07 eV lower. Among the states within 0.1 eV of the edge, that vertical distance falls to zero.", "The gap of these bands, 1.10 eV, is well under HSE06's, 3.48, but HSE06 can overstate the gaps of such compounds, so either may be the nearer.", "The magnetic cell is twice as large as the crystal's primitive cell. That folds the bands, so the next band can be the same one, brought from another wavevector.", "The remaining notes are on the crystal's structure and ground state.", "Without a U, the gap in r²SCAN of a compound with moments on an open d shell can be several times too narrow."], "on_the_method": {"known_error": "We have no test on magnets or on bands as narrow as its electrons' and holes', whose masses depend strongly on the functional, and whose real carriers often hop as small polarons."}}, "run_times": {"this_property": ["r²SCAN single point with band energies, 6 runs (32 atoms, 96 k-points, spin-polarised): from 23 s (bands at 2 k-points) to 4.2 min (bands at 320 k-points) on 16 vCPUs (AMD EPYC), summing to 12 min.", "BoltzTraP2, band interpolation and Boltzmann transport (32 atoms, 18 bands, 332 irreducible k-points): 7 s on 4 vCPUs (Intel Xeon).", "Together these used 3.2 vCPU-hours."]}}